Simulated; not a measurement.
{"formula": "Cs2NaScF6", "space_group": "Fm-3m", "property": "electric field gradients and quadrupole couplings", "method": {"name": "r²SCAN", "program": "dft", "known_error": "In our tests on 74 crystals, 83 quadrupole couplings of various elements lay typically 10% from the measured ones, and within 25% four times in five, though small ones can be far off."}, "notes": ["The gradients are for atoms at rest. Vzz is the tensor's principal value of largest size.", "The remaining notes are on the crystal's structure and ground state.", "The gap of a halide in r²SCAN is typically 25 to 35% too narrow, by our tests."], "values": {"sites": {"Cs": {"Vzz_1e21_V_per_m2": 0.0}, "Na": {"Vzz_1e21_V_per_m2": 0.0}, "Sc": {"Vzz_1e21_V_per_m2": 0.0}, "F": {"Vzz_1e21_V_per_m2": 2.94, "asymmetry": 0.0, "Vzz_axis": "along ⟨100⟩ (towards a neighbouring Sc)"}}}, "structure": {"cell": {"a": 8.823}, "sites": [["Cs", "8c", 0.25, 0.25, 0.25], ["Na", "4a", 0, 0, 0], ["Sc", "4b", 0.5, 0.5, 0.5], ["F", "24e", 0.2697, 0, 0]], "relaxed_in": "r²SCAN", "starting_structure": "a calculated one from the Materials Project"}, "ground_state": {"method": "r²SCAN", "program": "dft", "energy_above_hull_meV_per_atom": 0, "magnetic_order": "none"}, "notes_on_the_results": {"notes": ["Among the atoms of F, Vzz lies along 3 different directions.", "By Löwdin's projections, F's p orbital along the axis of Vzz holds 1.86 electrons, and the two across it 1.88 each on average. These counts move charge from anions to cations, so they compare only between sites with like neighbours, and to about 0.03 electron. In our tests an imbalance of under 0.2 electron followed the gradient poorly."]}, "run_times": {"this_property": ["r²SCAN single point with electric field gradients (10 atoms, 6×6×6 k-mesh): 5 s on 4 vCPUs (AMD EPYC).", "r²SCAN single point (10 atoms, 6×6×6 k-mesh): 4 s on 4 vCPUs (AMD EPYC).", "Together these used 36 vCPU-seconds."]}}